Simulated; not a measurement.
{"formula": "SrAu3Sb", "space_group": "Cmcm", "property": "relaxed structure and formation energy", "method": {"name": "r²SCAN+rVV10", "program": "dft"}, "notes": ["A learned potential took the relaxation's first steps, and DFT finished it. No distortion of lower symmetry was looked for, except any that an order of spins or orbitals brings, so the crystal may be unstable against one.", "The values with spin–orbit coupling rest on a further run, with no atom moved. All the others leave it out.", "The hull is built from a list of measured and predicted phases of these elements, in the same method. Most of those were relaxed by a learned potential and then loosely by DFT, which in a few left the potential's cell as it was.", "In our tests the cohesive energies of 22 transition metals missed by 0.4 eV per atom on average, and a compound carries its elements' errors in proportion.", "The states at the Fermi level are averaged over about 0.1 eV.", "A label such as Au1 counts that element's sites, in the structure's order.", "The formation energy is relative to fcc Sr (ferromagnetic in r²SCAN+rVV10, unlike the real metal; the moments lower that metal by about 8 meV per Sr atom), fcc Au and rhombohedral Sb.", "Our list of phases has no other structure of this formula, so none was compared."], "values": {"formation_energy_eV_per_atom": -0.523, "energy_above_hull_meV_per_atom": 78, "cohesive_energy_eV_per_atom": 3.76, "band_gap_eV": 0.0, "states_at_fermi_level_per_eV_per_atom": 0.35, "unenhanced_sommerfeld_coefficient_mJ_per_K2_per_mol_of_atoms": 0.82, "density_g_per_cm3": 11.12, "volume_Å3_per_atom": 23.91, "magnetic_order": "none", "formation_energy_with_spin_orbit_eV_per_atom": -0.523, "band_gap_with_spin_orbit_eV": 0.0, "states_at_fermi_level_with_spin_orbit_per_eV_per_atom": 0.35, "dimensions_of_bonding": 3, "is_polar": false, "nearest_neighbours_Å": {"Au–Sb": 2.6, "Sr–Au": 3.43}, "neighbours": {"Sr": "12 Au (4 at 3.43, 4 at 3.51 and 4 at 3.74 Å) and 5 Sb (4 at 3.65 and 1 at 3.95 Å)", "Au1": "1 Sb at 2.60 Å, 4 Au at 2.79 Å and 4 Sr at 3.43 Å", "Au2": "2 Sb at 2.77 Å, 5 Au (1 at 2.77, 2 at 2.79 and 2 at 3.28 Å) and 4 Sr (2 at 3.51 and 2 at 3.74 Å)", "Sb": "5 Au (1 at 2.60 and 4 at 2.77 Å) and 5 Sr (4 at 3.65 and 1 at 3.95 Å)"}, "lowest_mixture_of_other_formulas": [{"formula": "SrAuSb", "space_group": "P6_3/mmc", "share_of_atoms": 0.6, "formation_energy_eV_per_atom": -1.002}, {"formula": "Au", "share_of_atoms": 0.4}], "energy_above_that_mixture_meV_per_atom": 78}, "structure": {"cell": {"a": 6.564, "b": 11.1, "c": 6.563}, "sites": [["Sr", "4c", 0, 0.2501, 0.25], ["Au", "4c", 0, 0.8399, 0.25], ["Au", "8e", 0.2111, 0, 0], ["Sb", "4c", 0, 0.606, 0.25]], "relaxed_in": "r²SCAN+rVV10", "before_relaxation": {"source": "a calculated one from the Alexandria database", "space_group": "Cmcm", "cell": {"a": 6.673, "b": 11.013, "c": 6.846}, "sites": [["Sr", "4c", 0, 0.2471, 0.25], ["Au", "4c", 0, 0.8397, 0.25], ["Au", "8e", 0.2114, 0, 0], ["Sb", "4c", 0, 0.601, 0.25]]}}, "notes_on_the_results": {"notes": ["No lower state came from starting with parallel spins."], "on_the_method": {"known_error": "On compounds with a large volume per atom in our tests, it missed measured formation enthalpies by 0.06 eV per atom and volumes by 1.7% on average. Its competing phases and elements may have used any of our builds. Put on one zero, their energies agreed within 0.13 meV per atom in nine of ten, but about one magnetic run in fifty ended in another state."}}, "run_times": {"relaxation_and_ground_state": ["The learned potential PET-MAD, first guess at the structure, which DFT may not use (10 atoms): 10 s on 4 vCPUs (AMD EPYC).", "r²SCAN+rVV10 single point, 4 runs (10 atoms): from 8 s (48 k-points, spin-polarised) to 23 s (128 k-points, spin-polarised, light settings) on 4 vCPUs (AMD EPYC), summing to 66 s.", "r²SCAN+rVV10 single point (10 atoms, 384 k-points): 9 s on 16 vCPUs (Intel Xeon).", "r²SCAN+rVV10 relaxation (10 atoms, 180 k-points, 6 steps): 12 s on 16 vCPUs (AMD EPYC).", "r²SCAN+rVV10 single point with band energies (10 atoms, 180 k-points, bands at 171 k-points): 28 s on 16 vCPUs (Intel Xeon).", "r²SCAN+rVV10 single point with density of states (10 atoms, 105 k-points, 840-point k-mesh for the density of states): 17 s on 16 vCPUs (AMD EPYC).", "r²SCAN+rVV10+SOC single point with density of states (10 atoms, 105 k-points, 840-point k-mesh for the density of states): 40 s on 16 vCPUs (AMD EPYC).", "Together these used 33 vCPU-minutes."]}}